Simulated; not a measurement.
{"formula": "MgIn3Ga4", "space_group": "C2/m", "property": "plasma frequency and Fermi velocity", "method": {"name": "r²SCAN", "program": "The DFT code and BoltzTraP2 26.3.1", "known_error": "In our tests on 28 metals, its plasma frequencies missed the measured ones by 13% in the median and were mostly too high, most of all in the magnets Fe and FeSn, at 1.7 and 2.6 times the measured."}, "notes": ["BoltzTraP2 interpolated the bands from 7818 irreducible k-points. The sums over the Fermi surface are at 300 K, without spin–orbit coupling. The plasma frequency is Drude's, unscreened. All electrons are taken to have one mean free path λ, which isn't calculated. Correlations that make electrons heavier are left out."], "structure": {"cell": {"a": 21.342, "b": 3.069, "c": 5.66, "beta": 108}, "sites": [["Mg", "2a", 0, 0, 0], ["In", "2d", 0, 0.5, 0.5], ["In", "4i", 0.3422, 0, 0.1967], ["Ga", "4i", 0.2158, 0, 0.2881], ["Ga", "4i", 0.3892, 0, 0.7323]], "relaxed_in": "r²SCAN", "starting_structure": "a calculated one from the Alexandria database"}, "values": {"plasma_frequency_eV": 7.49, "rms_fermi_velocity_1e5_m_per_s": 10.9, "resistivity_times_mean_free_path_1e-16_ohm_m2": 10.1, "lowest_plasma_frequency_eV": 6.94, "highest_plasma_frequency_eV": 7.79, "resistivity_times_mean_free_path_along_best_axis_1e-16_ohm_m2": 9.28, "resistivity_times_mean_free_path_along_worst_axis_1e-16_ohm_m2": 11.3}, "ground_state": {"method": "r²SCAN", "program": "dft", "energy_above_hull_meV_per_atom": 105, "magnetic_order": "none"}, "notes_on_the_results": {"notes": ["The plasma frequency is 7.79 eV along b, 7.71 at 12° from c and 6.94 at 12° from the normal to the bc plane, with a root mean square of 7.49. On their own k-mesh, these sums have 0.40 states per eV and atom at the Fermi level.", "The resistivity times λ is 9.28 × 10⁻¹⁶ Ω m² along b, 10.0 at 14° from c and 11.3 at 14° from the normal to the bc plane, with a harmonic mean of 10.1."]}, "run_times": {"this_property": ["r²SCAN single point with band energies, 11 runs (8 atoms, 315 k-points): from 4 s (bands at 112 k-points) to 55 s (bands at 2,606 k-points) on 16 vCPUs, summing to 3.8 min.", "BoltzTraP2, band interpolation and Boltzmann transport, 4 runs (8 atoms): from 16 s (6 bands, 112 irreducible k-points) to 40 s (7 bands, 2,436 irreducible k-points) on 4 vCPUs (AMD EPYC), summing to 91 s.", "BoltzTraP2, band interpolation and Boltzmann transport (8 atoms, 7 bands, 7,818 irreducible k-points): 2.5 min on 32 vCPUs (AMD EPYC).", "Together these used 2.5 vCPU-hours."]}}